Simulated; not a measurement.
{"formula": "C17H16ClNO", "space_group": "P2_1", "property": "Bader charges", "method": {"name": "r²SCAN+rVV10, with Bader's analysis of the density", "program": "our DFT code", "known_error": "In our tests on over 100 crystals, our DFT code's and VASP's mean charges of an element differed by 0.01 e in the median, and by about 0.3 e at most, in perchlorates, where our DFT code's match a calculation with all the electrons."}, "notes": ["Sites are numbered by element in the order of the structure's list, and are given only where an element's atoms differ by 0.05 e or more.", "A Bader charge is not an oxidation state: in a salt it's usually smaller, and in an alloy it also counts how the atoms share the space.", "Our own script averages the atoms' charges, and gives any maximum of the density on a bond between two like atoms of a non-metal or metalloid to those atoms.", "The remaining notes are on the crystal's structure and ground state.", "In a crystal of molecules, the gap in r²SCAN+rVV10 was typically 35 to 45% narrower than by G₀W₀ in our tests."], "values": {"mean_charges_e": {"C": 0.09, "H": 0.08, "O": -1.26, "N": -1.3, "Cl": -0.26}, "charges_of_unlike_sites_e": {"C1": -0.03, "C2": -0.04, "C3": -0.07, "C4": -0.03, "C5": -0.02, "C6": -0.03, "C7": -0.05, "C8": 0.4, "C9": 0.0, "C10": 0.0, "C11": -0.04, "C12": -0.04, "C13": 1.5, "C14": -0.03, "C15": -0.04, "C16": 0.02, "C17": 0.01, "H1": 0.48, "H2": 0.06, "H3": 0.06, "H4": 0.06, "H5": 0.02, "H6": 0.04, "H7": 0.03, "H8": 0.05, "H9": 0.06, "H10": 0.07, "H11": 0.02, "H12": 0.08, "H13": 0.07, "H14": 0.07, "H15": 0.07, "H16": 0.06}, "mean_basin_volumes_Å3": {"C": 10.4, "H": 6.4, "O": 17.5, "N": 13.1, "Cl": 30.8}}, "structure": {"cell": {"a": 5.086, "b": 8.849, "c": 15.415, "beta": 94.91}, "sites": [["C", "2a", 0.0295, 0, 0.4161], ["C", "2a", 0.04, 0.3808, 0.6397], ["C", "2a", 0.0777, 0.951, 0.8576], ["C", "2a", 0.0881, 0.5535, 0.1141], ["C", "2a", 0.0922, 0.8201, 0.7148], ["C", "2a", 0.1112, 0.4561, 0.9614], ["C", "2a", 0.1112, 0.5261, 0.5118], ["C", "2a", 0.1958, 0.9527, 0.772], ["C", "2a", 0.2039, 0.5499, 0.0308], ["C", "2a", 0.2318, 0.4544, 0.8841], ["C", "2a", 0.2558, 0.2896, 0.625], ["C", "2a", 0.3238, 0.434, 0.4961], ["C", "2a", 0.3404, 0.1603, 0.6827], ["C", "2a", 0.3979, 0.3175, 0.5532], ["C", "2a", 0.4182, 0.6448, 0.0186], ["C", "2a", 0.4467, 0.5487, 0.875], ["C", "2a", 0.4597, 0.1453, 0.0585], ["H", "2a", 0.0428, 0.6191, 0.294], ["H", "2a", 0.0585, 0.8839, 0.0326], ["H", "2a", 0.074, 0.8594, 0.3053], ["H", "2a", 0.0545, 0.6184, 0.468], ["H", "2a", 0.1179, 0.3361, 0.3042], ["H", "2a", 0.1345, 0.8528, 0.8974], ["H", "2a", 0.1174, 0.7133, 0.7497], ["H", "2a", 0.1508, 0.6476, 0.1563], ["H", "2a", 0.195, 0.072, 0.4041], ["H", "2a", 0.1607, 0.3807, 0.8312], ["H", "2a", 0.198, 0.8136, 0.6561], ["H", "2a", 0.294, 0.2191, 0.0669], ["H", "2a", 0.4104, 0.9418, 0.7843], ["H", "2a", 0.4312, 0.4546, 0.4395], ["H", "2a", 0.4353, 0.7461, 0.4574], ["H", "2a", 0.4928, 0.7188, 0.0712], ["O", "2a", 0.4273, 0.6165, 0.3101], ["N", "2a", 0.149, 0.0937, 0.7247], ["Cl", "2a", 0.3993, 0.0447, 0.2212]], "relaxed_in": "r²SCAN+rVV10", "starting_structure": "a measured one from the Crystallography Open Database"}, "ground_state": {"method": "r²SCAN+rVV10", "program": "our DFT code", "energy_above_hull_meV_per_atom": 199, "magnetic_order": "none"}, "run_times": {"this_property": ["Our DFT code, r²SCAN+rVV10 single point with Bader charges (72 atoms, 60 k-points): 69 s on 16 vCPUs (Intel Xeon)."]}}